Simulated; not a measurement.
{"formula": "MgB2", "space_group": "P6/mmm", "property": "the optical frequencies, with the atoms that move in each", "method": {"name": "lattice dynamics at Γ, starting from the crystal as relaxed in PBE", "program": "our DFT code", "run_in": "PBE", "as_run": ["Our DFT code calculated the vibrations at Γ by perturbation theory in PBE, for the relaxed crystal."], "in_general": "The harmonic frequencies at the zone centre of the primitive cell are calculated in the ground state's own method and magnetic order, for a metal or an insulator. They leave out the longitudinal shift, anharmonicity and the rest of the zone, so they can't show that a crystal is stable. Against 15 or more crystals' measurements, r²SCAN's and HSE06's highest frequency was typically 2 or 3% off, more if soft. Our DFT code gives the force constants, or VASP the forces on displaced atoms, from which our own scripts take them. The scripts impose the crystal's symmetry and the acoustic sum rule, and find the modes."}, "notes": ["Our DFT code calculated the vibrations at Γ by perturbation theory in PBE, for the relaxed crystal."], "structure": {"cell": {"a": 3.074, "c": 3.526}, "sites": [["Mg", "1a", 0, 0, 0], ["B", "2d", "1/3", "2/3", 0.5]], "relaxed_in": "PBE", "starting_structure": "a measured one from the Crystallography Open Database"}, "values": {"lowest_optical_vibration_at_Γ_in_cm⁻¹": 331, "highest_vibration_at_Γ_without_the_longitudinal_shift_in_cm⁻¹": 686}, "notes_on_the_results": {"notes": ["Optical vibrations at Γ in cm⁻¹, each with the element that has the largest share of its kinetic energy: 331 (×2, 53% B), 398 (53% B), 546 (×2, 100% B), 686 (100% B).", "Each element's frequency in cm⁻¹, if one of its atoms moved in every primitive cell, all in step, with the other atoms held, as a root mean square over sites and directions: Mg 243 and B 460. That leaves out the forces between an atom and its own copies, the nearest 3.1 Å away, so an atom that moved alone could be far faster. The root mean square of all the frequencies at Γ, with the three acoustic ones as zero, is 401 cm⁻¹."]}, "run_times": {"this_calculation": ["Our DFT code, PBE DFPT Γ-point phonons with their ground state (3 atoms, 8,379 k-points): 19 s on 16 vCPUs (Intel Xeon)."]}}